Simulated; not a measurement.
{"formula": "ZnSiP2", "space_group": "I-42d", "property": "point defect", "of": {"defect": "P on Si's site"}, "method": {"name": "HSE06 supercell at one k-point, with the atoms held where r²SCAN left them after a search in PBEsol, and corrected for its size", "program": "VASP 6.6.1, with our DFT code for the band gap and the permittivities, and pydefect 0.10.1 for the correction", "known_error": "This sort of defect wasn't checked systematically, but donors' levels deeper than 0.1 eV were 0.3 eV from measured ones on average, and anion vacancies' 0.5 eV."}, "notes": ["Charges from +1 to −1 were calculated, in a supercell of 48 atoms whose images lie 10.0 Å apart. There, at one mean-value k-point, away from Γ, VASP relaxed nine defect structures with PBEsol, and then, with r²SCAN, the best at each charge that the defect held. A relaxation stops, often at its first step in the second functional, once it is predicted to gain under 4 meV more in the first or 8 meV in the second, and that gain is counted. One that runs out of steps may have up to 50 meV left. The size correction (after Kumagai and Oba) uses a static permittivity of 11.2 to 11.3 by axis.", "Only the nearest neighbours are listed, so longer bonds may be left out.", "The remaining notes are on the crystal's structure and ground state.", "The gap in r²SCAN is typically 20 to 30% too narrow, by our tests."], "values": {"host_band_gap_eV": 1.99, "stable_charges": [1, 0], "transition_levels": [{"charges": "+1/0", "above_valence_band_eV": 1.82, "below_conduction_band_eV": 0.17}]}, "structure": {"cell": {"a": 5.378, "c": 10.466}, "sites": [["Zn", "4a", 0, 0, 0], ["Si", "4b", 0, 0, 0.5], ["P", "8d", 0.2668, 0.25, 0.125]], "relaxed_in": "r²SCAN", "starting_structure": "a calculated one from the Open Quantum Materials Database"}, "ground_state": {"method": "r²SCAN", "program": "our DFT code", "energy_above_hull_meV_per_atom": 0, "magnetic_order": "none"}, "notes_on_the_results": {"notes": ["VASP then ran HSE06 on three of the defect's structures and on the perfect cell, with the atoms held. Those are the states that were stable in r²SCAN or might become so, and the hybrid hasn't tested any other charge. The valence-band top is the perfect cell's highest level, moved by r²SCAN's step from its k-point to the true top, and the gap of 2.0 eV is HSE06's by our DFT code.", "As the Fermi level rises through the gap, the defect's charge goes from +1 to 0. (+1/0) lies 1.82 eV above the valence-band top and 0.17 eV below the conduction-band bottom. No negative state was found to be stable in the gap (though the crossing (0/−1) lies only 0.06 eV inside the conduction band).", "Counting from the valence-band top, the study from r²SCAN's energies, in the same gap, has (+1/0) at 1.72 eV.", "At a charge of +1, it has 4 P at 2.22 Å, where Si had 4 P at 2.26 Å. At a charge of 0, with one unpaired electron and 65% of the atoms' spin on three P, it has 4 P at 2.24 to 2.33 Å, where Si had 4 P at 2.26 Å."]}, "run_times": {"this_property": ["Our DFT code, r²SCAN single point (8 atoms, 75 k-points): 4 s on 4 vCPUs (AMD EPYC).", "Our DFT code, HSE06 single point with band energies (8 atoms, 75 k-points, bands at 2 k-points): 25 s on 16 vCPUs (AMD EPYC).", "Our DFT code, r²SCAN single point with band energies (8 atoms, 147 k-points, bands at 4 k-points): 4 s on 4 vCPUs (AMD EPYC).", "Our DFT code, r²SCAN DFPT Γ-point phonons, permittivity and Born charges with their ground state (8 atoms, 5×5×5 k-mesh, further k-points of its own for the field's response): 18 s on 16 vCPUs (AMD EPYC).", "pydefect, finite-size charge corrections, 10 runs: 2 to 3 s each on 4 vCPUs (AMD EPYC), summing to 26 s.", "Its runs, timed or not, include those on the perfect crystal, and the semilocal search for the defect's structures."]}}